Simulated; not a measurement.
{"formula": "Au4AtCl3", "space_group": "Cmm2", "property": "effective masses", "method": {"name": "r²SCAN+rVV10 without spin–orbit coupling or phonons, as the bare bands' conductivity masses, averaged over each edge's carriers at 300 K", "program": "The DFT code and BoltzTraP2 26.3.1", "known_error": "Without spin–orbit coupling, masses in compounds of Tl, Pb, Bi, Po or At can be far off, and in our tests on two lead chalcogenides were about four times the measured ones or more."}, "notes": ["The layers lie in the ab plane.", "A carrier's mass is the harmonic mean over directions.", "The distance to the next band is the least at one k-point, among the states within 0.1 eV of the edge.", "Spin–orbit coupling on its heavy atoms can change the masses markedly.", "The remaining notes are on the crystal's structure and ground state.", "Nearly all the compounds of At from which the hull is built are copies of like elements' compounds, so a missing competing phase is likelier than usual.", "Spin–orbit coupling, left out unless a result names it, is strong in At. In our r²SCAN tests it raised four astatides' formation energies by 0.2 eV per At atom, lowered KAtF₄'s by as much, and narrowed the astatides' gaps by up to 0.9 eV.", "In our tests on compounds of Rh, Ir, Pd, Pt or Au with oxygen or a halogen, the gap in r²SCAN+rVV10 was typically 30 to 50% narrower than HSE06's, which may itself be too wide.", "With spin–orbit coupling a gap in r²SCAN+rVV10 is usually too narrow, so it needn't be nearer the real one than the gap without."], "structure": {"cell": {"a": 5.925, "b": 6.04, "c": 11.853}, "sites": [["Au", "4d", 0.2505, 0, 0], ["Au", "4e", 0, 0.2514, 0.4595], ["At", "2a", 0, 0, 0.8114], ["Cl", "2a", 0, 0, 0.3107], ["Cl", "2b", 0, 0.5, 0.1578], ["Cl", "2b", 0, 0.5, 0.611]], "relaxed_in": "r²SCAN+rVV10", "starting_structure": "a guess, made by putting other elements into another crystal's structure, with its cell estimated from like compounds, by learned potentials and a fit to DFT's volumes"}, "values": {"electron_mass_mₑ": 0.82, "electron_masses_by_direction_mₑ": {"along b": 0.75, "along a": 0.76, "along c": 1.0}, "electron_mass_within_layers_mₑ": 0.76, "electron_density_of_states_mass_mₑ": 0.87, "effective_density_of_conduction_states_at_300_K_per_cm3": 2e+19, "conduction_bottom_at": "Γ", "distance_to_the_next_conduction_band_eV": 0.73, "hole_mass_mₑ": 0.63, "hole_masses_by_direction_mₑ": {"along a": 0.35, "along b": 0.56, "along c": 18}, "hole_mass_within_layers_mₑ": 0.43, "hole_density_of_states_mass_mₑ": 1.0, "effective_density_of_valence_states_at_300_K_per_cm3": 2.5e+19, "valence_top_at": "Γ", "distance_to_the_next_valence_band_eV": 0.42}, "ground_state": {"method": "r²SCAN+rVV10", "program": "dft", "energy_above_hull_meV_per_atom": 50, "magnetic_order": "none"}, "run_times": {"this_property": ["r²SCAN+rVV10 single point with band energies (8 atoms, 50 k-points, bands at 62 k-points): 71 s on 4 vCPUs (Intel Xeon).", "r²SCAN+rVV10 single point with band energies, 5 runs (8 atoms, 50 k-points): from 14 s (bands at 176 k-points) to 61 s (bands at 320 k-points) on 16 vCPUs, summing to 3.0 min.", "BoltzTraP2, band interpolation and Boltzmann transport (8 atoms, 4 bands, 572 irreducible k-points): 15 s on 4 vCPUs (Intel Xeon).", "Together these used 53 vCPU-minutes."]}}